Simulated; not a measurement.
{"formula": "BaSi2P2", "space_group": "P4_2mc", "property": "point defect", "of": {"defect": "P vacancy"}, "method": {"name": "r²SCAN supercell at one k-point, searched from several starting structures in PBEsol, corrected for its size, and set against HSE06's band edges", "program": "VASP 6.6.1, with our DFT code for the band edges and the permittivity, and pydefect 0.10.1 for the correction"}, "notes": ["Charges from +3 to −1 were calculated, in a supercell of 60 atoms whose images lie 10.6 Å apart. There, at one mean-value k-point, away from Γ, VASP relaxed 15 defect structures with PBEsol, and then, with r²SCAN, the best at each charge that the defect held. A relaxation stops, often at its first step in the second functional, once it is predicted to gain under 4 meV more in the first or 8 meV in the second, and that gain is counted. One that runs out of steps may have up to 50 meV left. The size correction (after Kumagai and Oba) uses a static permittivity of 14.7 to 16.7 by axis."], "structure": {"cell": {"a": 7.509, "c": 8.347}, "sites": [["Ba", "2a", 0, 0, 0], ["Ba", "2c", 0, 0.5, 0.0302], ["Si", "4e", 0.1671, 0.5, 0.6136], ["Si", "4e", 0.3347, 0.5, 0.3704], ["P", "8f", 0.2382, 0.257, 0.7578]], "relaxed_in": "r²SCAN", "starting_structure": "a guess, made by putting other elements into another crystal's structure, and relaxing or resizing it with learned potentials"}, "values": {"host_band_gap_eV": 1.34, "stable_charges": [1, 0, -1], "transition_levels": [{"charges": "+1/0", "above_valence_band_eV": 0.57, "below_conduction_band_eV": 0.77}, {"charges": "0/-1", "above_valence_band_eV": 0.86, "below_conduction_band_eV": 0.48}], "formation_energy_with_fermi_level_at_valence_band_top_eV": {"+3": 1.82, "+2": 1.57, "+1": 1.31, "0": 1.88, "-1": 2.74}, "formation_energy_with_fermi_level_in_mid_gap_eV": 1.88, "growth_for_these_energies": {"favours_the_defect": "most", "chemical_potentials_from_elements_at_0_K_eV": {"P": -0.77}, "in_equilibrium_with": ["elemental Si", "solid Ba₃Si₂P₄ (structure by analogy)"]}, "opposite_growth": {"chemical_potentials_from_elements_at_0_K_eV": {"P": -0.39}, "in_equilibrium_with": ["solid Ba₃Si₄P₆ from the Materials Project", "solid BaSi₇P₁₀ from OQMD"], "adds_to_formation_energy_eV": 0.38}, "unpaired_electrons": {"+1": 0, "0": 1, "-1": 0}, "capture_of_a_carrier": {"charge_before": 1, "captures": "electron", "zero_phonon_line_eV": 0.77, "relaxation_energy_eV": 0.3, "mean_phonon_energy_meV": 24, "huang_rhys_factor": 12.3, "classical_barrier_to_nonradiative_capture_eV": 0.19, "emission_peak_if_radiative_eV": 0.47, "emission_width_at_300_K_eV": 0.3}}, "ground_state": {"method": "r²SCAN", "program": "our DFT code", "energy_above_hull_meV_per_atom": 0, "magnetic_order": "none"}, "notes_on_the_results": {"notes": ["Aligned by the mean electrostatic potential, HSE06's valence-band top lies 0.26 eV below r²SCAN's, and its conduction-band bottom 0.20 eV above r²SCAN's, whose gap is 0.87 eV with the supercell's settings. Unless it is said below, a deep level stays put while those edges move, so its depth changes by that edge's shift.", "At a charge of +1, its 2 nearest Si (at first 2.25 Å away) move about 0.2 Å inwards. At a charge of 0, with one unpaired electron and 51% of the atoms' spin on two Si, its 2 nearest Si (at first 2.25 Å away) move about 0.15 Å inwards. At a charge of −1, its 2 nearest Si (at first 2.25 Å away) move about 0.1 Å inwards.", "At a charge of +3 it or the atoms near it can rearrange, but the best such structure that was found misses being stable by 0.51 eV where it comes nearest: its 2 nearest Si (at first 2.25 Å away) move by 0.5 to 0.8 Å outwards, and one P and one Si have formed a bond of 2.46 Å.", "At a charge of +1 the defect can capture an electron from the conduction-band bottom, which frees 0.77 eV. The atoms then move, by 3.9 amu^½ Å in mass-weighted distance, and give 0.30 eV to phonons, so the emission peaks at 0.47 eV. Of that relaxation, 0.06 eV is the correction for the cell's size, mostly for the ions' polarisation beyond it. The motion and its forces are only those within the cell. By the forces that set off that motion, the phonons' mean energy is 24 meV, and so the Huang–Rhys factor is 12. That makes the band 0.20 eV wide at half its height in the cold, and 0.30 eV at 300 K. The two states' parabolas cross 0.19 eV up, which is the classical barrier to capture without light. Any error in HSE06's gap passes into these energies. Stiff modes rule the phonons' mean energy, so the Huang–Rhys factor is a lower bound. In our tests in GaN, this method's emission peaks were 0.15 to 0.9 eV too low.", "The remaining notes are on the crystal's structure and ground state.", "At its size, the gap in r²SCAN is typically 20 to 40% too narrow, by our tests, and can be under half the real one."], "on_the_method": {"known_error": "This sort of defect wasn't checked systematically, but donors' levels deeper than 0.1 eV were 0.4 eV from measured ones on average, and anion vacancies' 0.6 eV; formation energies were 0.5 eV off for Schottky and Frenkel pairs, nearly all in halides, and a like calculation of neutral oxygen vacancies was 0.8 eV off."}}, "run_times": {"this_property": ["Our DFT code, r²SCAN single point (20 atoms, 3×3×3 k-mesh): 17 s on 4 vCPUs (Intel Xeon).", "Our DFT code, HSE06 single point with band energies (20 atoms, 32 k-points, bands at 2 k-points): 4.5 min on 16 vCPUs (Intel Xeon).", "Our DFT code, r²SCAN single point with band energies (20 atoms, 54 k-points, bands at 4 k-points): 25 s on 4 vCPUs (Intel Xeon).", "Our DFT code, r²SCAN DFPT Γ-point phonons, permittivity and Born charges with their ground state (20 atoms, 48 k-points, further k-points of its own for the field's response): 1.7 min on 16 vCPUs (AMD EPYC).", "pydefect, finite-size charge corrections, 23 runs: 1 to 4 s each on 4 vCPUs, summing to 60 s.", "Its runs, timed or not, include those on the perfect crystal, and any on an element, but not those behind its hull of competing phases."]}}